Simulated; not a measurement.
{"molecule": "Mn(MeCp)(CO)2", "what": "The cross section and rate for the ionisation of dicarbonyl(methylcyclopentadienyl)manganese by electrons, with its polarisability, in the gas", "formula": "C8H7MnO2", "ligands": {"MeCp": "methylcyclopentadienyl", "CO": "carbonyl"}, "about": "Each species is calculated as one molecule in vacuum, in its lowest form found. Molecules are chosen to fill series, and some have never been made.", "series": ["The ions of M(MeCp)(CO)2, in the gas", "The ions of Mn(CO)2X, in the gas", "The ions of Mn(MeCp)(CO)ₙ, in the gas"], "method": {"structure": "The lowest form found of the neutral, a triplet, from starts that the learned potential OrbMol-v2 proposed. It was relaxed in ωB97X-D3(BJ), in PySCF.", "cross_section": "The binary-encounter-Bethe (BEB) model of Kim and Rudd (Phys. Rev. A 50, 3954), a formula with no fitted constant, on the binding and kinetic energies of Hartree–Fock orbitals from PySCF 2.15.1. Those are in def2-TZVP. The level with the largest share (99%) of the orbital that ωB97X-D3(BJ)'s ion lacks is moved to ωB97M-V's vertical ionisation energy, as is any that lies above that, and the others keep Hartree–Fock's energies, which are often too deep. The rates depend strongly on those levels, so they're rougher than the peak. It's the total over all the ions that a collision gives, but leaves out excitation followed by autoionisation. Orbitals of like energies are listed together. Atoms beyond Ne have that basis uncontracted, and SBKJC core potentials, after Huo and Kim (Chem. Phys. Lett. 319, 576). Ionisation from those cores is left out.", "on_G₀W₀'s_levels": "The same sum, on ωB97X-D3(BJ)'s orbitals in that basis, with their binding energies from PySCF's G₀W₀ (density-fitted, by analytic continuation), and with no level moved. Each estimates a band of the photoelectron spectrum, without spin–orbit coupling, though beyond about 20 eV a real band often breaks up into satellites. Levels that DFT puts deeper than 40 eV only keep DFT's energies, and are marked so. A level's make-up is Löwdin's, in the free atoms' orbitals. Each spin has levels of its own, which only roughly stand for the ion's multiplets.", "dipole_and_polarisability": "ωB97M-V without its VV10 term, in PySCF, with all electrons in x2c-TZVPPall and diffuse functions. The polarisability is the electronic part alone, from the dipole in small static fields."}, "checks_against_measurements": ["On 1 measured peak cross section of a transition metal's compound, BEB on Hartree–Fock's levels is off by 0.30 Å² (2.0%), but that is too few to judge. BEB on G₀W₀'s levels is off by 9.7%.", "The rates, and the cross sections away from the peak, aren't checked.", "On 23 measured first photoelectron bands of transition metals' compounds (mostly closed shells), G₀W₀ is off by a mean of 0.25 eV (2.6%) and at most 0.7 eV, which passes the limit of 5% that was set beforehand. Their deeper levels aren't checked.", "On 16 measured polarisabilities (of hydrides, halides, three metallocenes and OsO4), ωB97M-V is off by a mean of 0.31 Å³ (3.6%), which passes the limit of 6% that was set beforehand, as do its trends. It had no case like this one, so this counts as unchecked."], "doubts": ["Some of these results are doubtful; see the notes after them."], "vertical_ionisation_energy_eV": {"ωB97M-V": 6.77, "PBE0-D3(BJ)": 6.82, "r²SCAN-D4": 7.1, "B2GP-PLYP-D3(BJ)": 7.0}, "Hartree–Fock_orbitals_[binding_eV,kinetic_eV,electrons]": [[6.7, 54.7, 1, "moved to the ionisation energy"], [8.4, 40.9, 1], [9.1, 124.9, 1, "moved to the ionisation energy"], [9.3, 36.9, 2], [9.6, 32.0, 1], [12.8, 113.6, 1], [12.9, 142.2, 1], [13.8, 35.4, 1], [13.9, 47.8, 1], [14.0, 66.3, 1], [14.1, 29.7, 1], [14.1, 106.2, 1], [14.3, 38.6, 1], [14.4, 53.7, 1], [14.9, 35.7, 1], [14.9, 42.4, 1], [15.0, 103.3, 1], [15.3, 34.0, 1], [15.9, 29.1, 2], [15.9, 47.1, 3], [16.4, 51.9, 2], [16.7, 53.0, 3], [16.9, 59.3, 2], [16.9, 63.7, 1], [17.7, 53.3, 2], [18.1, 46.4, 1], [18.1, 55.7, 1], [18.8, 31.9, 1], [19.0, 40.4, 1], [20.0, 34.5, 2], [20.6, 35.7, 2], [21.3, 68.2, 2], [21.8, 67.1, 2], [24.7, 39.2, 2], [26.5, 41.7, 2], [27.9, 38.1, 2], [32.4, 38.4, 2], [40.4, 77.4, 4], [62.4, 92.3, 2], [64.2, 91.9, 1], [70.2, 94.0, 1], [71.8, 94.2, 2], [101.4, 50.6, 1], [108.3, 51.2, 1], [306.6, 436.0, 16], [561.5, 794.4, 4]], "BEB_cross_section_Å²": {"8 eV": 0.209, "10 eV": 0.81, "12 eV": 1.72, "15 eV": 3.07, "20 eV": 6.64, "30 eV": 13.1, "50 eV": 19.1, "70 eV": 20.8, "100 eV": 20.9, "200 eV": 17.5, "500 eV": 10.7, "1000 eV": 6.65}, "its_peak": {"eV": 85, "Å²": 21.1}, "BEB_rate_coefficient_for_Maxwellian_electrons_m³_per_s": {"kT = 2 eV": {"value": 9.9e-16, "with_the_methods'_highest_and_lowest_ionisation_energies": [8.7e-16, 9.9e-16]}, "kT = 3 eV": {"value": 5.4e-15, "with_the_methods'_highest_and_lowest_ionisation_energies": [5e-15, 5.4e-15]}, "kT = 5 eV": {"value": 2.8e-14, "with_the_methods'_highest_and_lowest_ionisation_energies": [2.7e-14, 2.8e-14]}, "kT = 10 eV": {"value": 1.4e-13, "with_the_methods'_highest_and_lowest_ionisation_energies": [1.3e-13, 1.4e-13]}}, "on_G₀W₀'s_levels": {"G₀W₀_levels_[binding_eV,kinetic_eV,electrons,make-up]": [[6.8, 126.3, 1, "80% Mn 3d"], [7.2, 110.2, 1, "67% Mn 3d"], [7.4, 75.5, 1, "60% C 2p, 28% Mn 3d"], [7.9, 136.0, 1, "84% Mn 3d"], [8.1, 128.7, 1, "74% Mn 3d"], [8.5, 148.7, 1, "87% Mn 3d"], [9.2, 40.3, 2, "84% C 2p"], [9.2, 46.6, 1, "76% C 2p"], [9.8, 89.9, 1, "48% Mn 3d, 47% C 2p"], [12.9, 36.6, 6, "78% C 2p"], [13.6, 37.7, 2, "72% C 2p"], [14.0, 36.9, 2, "68% C 2p, 26% H 1s"], [14.3, 54.5, 1, "33% C 2p, 26% C 2s"], [14.4, 61.5, 1, "28% C 2s, 27% C 2p"], [14.5, 37.3, 2, "54% C 2p"], [14.8, 29.6, 2, "62% C 2p, 32% H 1s"], [15.3, 53.4, 8, "63% O 2p, 31% C 2p"], [15.5, 44.4, 2, "44% C 2p, 27% O 2p"], [17.0, 34.3, 2, "60% C 2p, 20% H 1s"], [17.9, 33.3, 2, "52% C 2p, 24% H 1s"], [18.3, 36.2, 2, "51% C 2p, 24% C 2s"], [18.5, 67.8, 4, "48% O 2p, 22% C 2s"], [21.6, 40.3, 2, "46% C 2s, 29% C 2p"], [22.7, 42.4, 2, "55% C 2s, 30% C 2p"], [24.1, 38.9, 2, "57% C 2s, 24% C 2p"], [27.2, 39.1, 2, "64% C 2s, 24% C 2p"], [34.2, 78.5, 4, "58% O 2s"], [55.5, 92.9, 1, "99% Mn 3p", "DFT's"], [56.7, 92.2, 2, "98% Mn 3p", "DFT's"], [58.8, 93.3, 3, "98% Mn 3p", "DFT's"], [89.0, 50.5, 1, "95% Mn 3s", "DFT's"], [91.3, 50.8, 1, "95% Mn 3s", "DFT's"], [280.6, 435.4, 16, "99% C 1s", "DFT's"], [524.9, 793.7, 4, "100% O 1s", "DFT's"]], "BEB_cross_section_Å²": {"8 eV": 0.156, "10 eV": 0.89, "12 eV": 1.92, "15 eV": 3.89, "20 eV": 8.81, "30 eV": 16.4, "50 eV": 23.1, "70 eV": 24.9, "100 eV": 24.8, "200 eV": 20.5, "500 eV": 12.6, "1000 eV": 7.75}, "its_peak": {"eV": 82, "Å²": 25.1}, "BEB_rate_coefficient_for_Maxwellian_electrons_m³_per_s": {"kT = 2 eV": 1.1e-15, "kT = 3 eV": 6.5e-15, "kT = 5 eV": 3.5e-14, "kT = 10 eV": 1.7e-13}, "agreement": "Its first level, at 6.77 eV, is within 1% of ωB97M-V's vertical ionisation energy. Its peak is 19% above that on Hartree–Fock's levels, and its rate at kT = 3 eV is 20% above theirs."}, "in_ωB97M-V": {"dipole_moment_D": 1.79, "mean_polarisability_Å³": 19.0}, "atoms_in_ωB97X-D3(BJ)_Å": "Mn 0.000 0.000 0.000; C 1.791 -1.033 0.675; C 1.748 -1.078 -0.751; C 1.766 -2.316 -1.601; C 1.783 0.269 -1.223; C 1.798 1.141 -0.102; C 1.805 0.327 1.085; H 1.775 -1.905 1.330; H 1.259 -2.147 -2.563; H 1.266 -3.155 -1.094; H 2.803 -2.621 -1.815; H 1.756 0.567 -2.272; H 1.836 2.229 -0.129; H 1.849 0.693 2.110; C -1.203 -1.165 -0.771; O -1.876 -1.939 -1.283; C -1.071 1.243 0.840; O -1.665 2.055 1.388", "notes_on_the_results": {"doubts": ["The methods disagree on the spin of Mn(MeCp)(CO)2: the singlet is lower in B2GP-PLYP-D3(BJ), by up to 0.26 eV. The relaxed Mn(MeCp)(CO)2 is taken as the triplet in every method.", "In the reference determinant of B2GP-PLYP-D3(BJ), Mn(MeCp)(CO)2 is a mixture of spins (⟨S²⟩ is 2.27, against 2.00 for a pure triplet), which makes B2GP-PLYP-D3(BJ) less sure."]}, "run_times": ["ωB97X-D3(BJ) relaxations of a neutral species, with its vibrations, and its single points in four functionals and with spin–orbit coupling, and its ions at that structure, its Hartree–Fock orbitals and its dipole in small fields, in PySCF (18 atoms): 3,682 s on 8 vCPUs (AMD EPYC).", "ωB97X-D3(BJ) single points of a neutral and its cation, with the neutral's Hartree–Fock orbitals and G0W0 levels, in PySCF (18 atoms): 520 s on 8 vCPUs (Intel Xeon)."]}